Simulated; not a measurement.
{"title": "Diffusion of Nb through NiAl, by Al vacancies", "series": ["Guests in NiAl, on the Al site", "Nb in intermetallic compounds, on a host atom's site"], "method": "Plane-wave PAW DFT in our DFT code, in a neutral periodic cell of the ideal crystal, of fixed size, at 0 K, with no zero-point energy or spin–orbit coupling. The learned potential PET-OMat-S 1.0 proposed starting structures, and gives none of the values. r²SCAN relaxed them with quicker settings: a 2×2×2 k-mesh, a smearing of 0.2 eV, coarser grids, larger cores for a host's late metals, and plane waves that fade out around 390 eV. r²SCAN's energies are single points at those structures, on a 6×6×6 mesh (interpolated from a coarser one) with that cutoff at 510 eV and a search for lower electronic and magnetic states, and are extrapolated from a smearing of 0.1 eV to none. PBEsol, RPBE and optB86b-vdW gave single points on the coarse mesh, with spin only where r²SCAN has moments and with those structures stretched to each one's own lattice, and take r²SCAN's correction for the mesh.", "search": "The potential found 11 forms and tried 63 paths between them. r²SCAN then made 17 relaxations, screened the saddles that could matter by single points, and made 3 climbing-image elastic bands, from bent starts. No saddle's vibrations were calculated. The search allows one vacancy, within 5.2 Å of the guest, and at most one host atom on a wrong site, so it leaves out clusters of vacancies. This is diffusion through the perfect lattice, while in a real film grain boundaries are often much faster.", "definitions": "The migration barrier is the highest saddle of the lowest path found on which the guest can travel without end, over the defect's lowest form. The pair has to travel as a whole, so the vacancy must also get round the guest, or leave it and come back. A binding energy is positive where the two attract. The activation energies are the highest saddle over the lone guest on its site, with and without the cost of making the vacancy, and hold at low temperature while few guests are paired. But where a vacancy costs less than the binding energy, most guests on these sites are paired in equilibrium, so the one with equilibrium vacancies counts from the pair, and equals the migration barrier. Clusters aren't allowed for. A guest that prefers another sort of site has to pay that difference too. A removed host atom goes to a reservoir at either of two limits. Each is where the host meets that pure element (face-centred cubic Ni; face-centred cubic Al) or, if that comes first, where the other element's vacancies cost nothing. Each method has its own limits, which are named as in r²SCAN. These are outer bounds, which ignore antisites, the host's other compounds and any that the guest would form. A relaxation volume is by how much the defect would swell a free crystal, and directions are on the conventional cell's three axes.", "known_errors": "Against measurements, the main method's activation energies with equilibrium vacancies, taken at a pure element's chemical potential or midway between the two and not at these records' narrower limits, were 51% off on average (2.25 eV, and at worst 101% too high, for Mo in MoSi₂) for 10 cases in TiC, ZrC, NbC, NiAl, MoSi₂, TiSi₂, CoSi₂ and TiN, and 9 were too high. That misses our mark for the values. The other functionals erred alike. The cell's size and the search's limits explain a part. The rest, which wasn't tested, is probably that real samples are off stoichiometry, and diffuse by clusters of defects or along boundaries. So diffusion in a real film may be many decades faster. The barrier wasn't checked apart from the other terms. In tests, a final mesh 1.6 times as dense moved 9 barriers by 0.01 eV on average (0.4% of their size, and 0.03 eV at most), and 21 vacancies' formation energies by 0.03 eV on average (1.4% of their size, and 0.13 eV at most). Cells of twice the size moved 14 barriers by 0.09 eV on average (3.0% of their size, and 0.39 eV at most), and 12 vacancies' formation energies by 0.07 eV on average (2.3% of their size, and 0.29 eV at most). VASP in our DFT code's place moved 7 barriers by 0.01 eV on average (0.3% of their size, and 0.02 eV at most), and 4 vacancies' formation energies by 0.01 eV on average (0.3% of their size, and 0.02 eV at most). The search can miss a lower path or form. Of 53 routes that a test searched again, twice as hard and with other potentials, 4 ended with a saddle or a resting form over 0.1 eV lower, and 2 with one that much higher, by up to 23% of the barrier. Binding energies are less sure in proportion. The denser mesh moved 7 of them by 0.03 eV on average (9% of their size, and 0.06 eV at most), and the larger cells moved 10 by 0.04 eV (10%, and 0.14 eV at most).", "doubts": ["Some of these results are doubtful; see the notes after them."], "host": {"name": "NiAl", "structure": "CsCl type", "space_group": "Pm-3m (221)", "r²SCAN lattice constants, Å": [2.864, 2.864, 2.864], "r²SCAN bulk modulus, GPa": 176, "supercell": "108 sites, at least 12.15 Å from their images", "formation energy, eV per atom": {"r²SCAN": -0.67, "PBEsol": -0.67, "RPBE": -0.64, "optB86b-vdW": -0.66}, "r²SCAN mean Bader charges, e": {"Ni": -1.94, "Al": 1.94}, "r²SCAN chemical potentials, in eV from the pure elements'": {"Ni-rich": {"Ni": 0.0, "Al": -1.35}, "Al-rich (where Ni vacancies cost nothing)": {"Ni": -1.06, "Al": -0.29}}}, "values": {"migration barrier, eV": {"r²SCAN": 2.14, "PBEsol": 2.06, "RPBE": 1.79, "optB86b-vdW": 1.89}, "vacancy's formation energy, eV": {"against pure Al": {"r²SCAN": 2.3, "PBEsol": 2.22, "RPBE": 2.09, "optB86b-vdW": 2.13}, "Ni-rich": {"r²SCAN": 0.96, "PBEsol": 0.88, "RPBE": 0.81, "optB86b-vdW": 0.82}, "Al-rich (where Ni vacancies cost nothing)": {"r²SCAN": 2.01, "PBEsol": 2.0, "RPBE": 1.86, "optB86b-vdW": 1.88}}, "activation energy with equilibrium vacancies, eV": {"Ni-rich": {"r²SCAN": 2.75, "PBEsol": 2.6, "RPBE": 2.3, "optB86b-vdW": 2.36}, "Al-rich (where Ni vacancies cost nothing)": {"r²SCAN": 3.8, "PBEsol": 3.72, "RPBE": 3.34, "optB86b-vdW": 3.43}}, "the lone vacancy": "It rebuilds itself, which gains 0.47 eV in r²SCAN with the quicker settings. Empty or shared site: Ni. An atom of Ni stands on a site of Al.", "binding energy of the lowest pair, eV": {"r²SCAN": 0.35, "PBEsol": 0.34, "RPBE": 0.3, "optB86b-vdW": 0.34}, "activation energy at a fixed concentration of vacancies, eV": {"r²SCAN": 1.79, "PBEsol": 1.72, "RPBE": 1.49, "optB86b-vdW": 1.55}, "the path's highest hop that moves the guest": {"in which": "the guest moves 2.58 Å", "its top over the lowest pair, eV": {"r²SCAN": 1.72, "PBEsol": 1.79, "RPBE": 1.59, "optB86b-vdW": 1.68}}, "directions": "That barrier is for travel in all three dimensions.", "agreement": "r²SCAN, PBEsol, RPBE and optB86b-vdW put the migration barrier from 1.79 to 2.14 eV, a spread of 16% of r²SCAN's value."}, "rates": {"about": "Each is log₁₀ of a rate in s⁻¹, as ν exp(−E/kT) with that functional's energy. ν is 5.6 THz, the frequency in a sine-shaped well of the limiting hop's r²SCAN height, length and mass. That leaves out the entropy and the number of equivalent hops, which can add two or more decades, and an error of 0.1 eV is 0.75 decades at 400 °C.", "one pair's passages over the highest saddle": {"100 °C": {"r²SCAN": -16.2, "PBEsol": -15.1, "RPBE": -11.4, "optB86b-vdW": -12.7}, "400 °C": {"r²SCAN": -3.3, "PBEsol": -2.7, "RPBE": -0.6, "optB86b-vdW": -1.4}, "800 °C": {"r²SCAN": 2.7, "PBEsol": 3.1, "RPBE": 4.4, "optB86b-vdW": 3.9}}}, "the lowest form, in r²SCAN": {"form": "The guest is on a site of Al, 0.27 Å from its centre. Empty or shared site: Ni (2.3 Å from the guest). An atom of Ni (2.5 Å from the guest) stands on a site of Al.", "guest's nearest atoms' distances, Å": {"Ni": [2.47, 2.47, 2.51, 2.52, 2.56, 2.61, 2.61, 2.61], "Al": [2.87, 2.87, 2.96, 2.96, 3.1]}, "guest's Bader charge, e": 1.15, "guest's Bader volume, Å³": 13.5, "guest's moment, μB": 0.0, "relaxation volume, Å³": -1.0, "atoms around the guest (x y z from it, Å)": "Ni 1.59 -1.48 1.18; Ni -1.48 1.59 1.18; Ni 1.56 1.56 1.20; Ni 0.03 0.03 2.52; Ni -1.37 -1.37 -1.68; Ni 1.48 -1.37 -1.65; Ni -1.37 1.48 -1.65; Ni 1.45 1.45 -1.61; Al 0.05 -2.85 -0.25; Al -2.85 0.05 -0.25; Al 2.95 0.05 -0.24; Al 0.05 2.95 -0.24; Al 0.06 0.06 -3.10"}, "the highest saddle, in r²SCAN": {"on a hop in which": "an atom of Al moves 2.82 Å", "that atom's nearest atoms' distances, Å": {"Ni": [2.28, 2.29, 2.29, 2.3]}, "guest's nearest atoms' distances, Å": {"Ni": [2.47, 2.47, 2.51, 2.51, 2.54, 2.54, 2.56, 2.56], "Al": [2.84, 2.92, 2.95, 2.95, 2.96, 3.04]}, "guest's Bader charge, e": 1.14, "guest's Bader volume, Å³": 12.8, "guest's moment, μB": 0.0, "relaxation volume, Å³": 6.4, "atoms around the guest (x y z from it, Å)": "Ni -1.45 -1.45 1.38; Ni -1.45 1.45 1.38; Ni 1.42 -1.71 1.16; Ni 1.42 1.70 1.19; Ni 1.41 1.47 -1.52; Ni 1.41 -1.47 -1.52; Ni -1.48 -1.42 -1.54; Ni -1.48 1.42 -1.54; Al 2.84 0.00 -0.03; Al -2.92 0.00 -0.07; Al -0.09 2.94 -0.13; Al -0.09 -2.95 -0.13; Al -0.03 0.00 -2.96; Al 1.39 -0.02 2.70"}, "path": {"about": "Energies here are r²SCAN's with the quicker settings, over form A, which is the lowest with the final ones. These hops can be repeated without end, and each round advances the guest by 1.65 Å along [1 -1 -1] on average.", "forms": {"A": {"energy, eV": 0.0, "form": "The guest is on a site of Al, 0.27 Å from its centre. Empty or shared site: Ni (2.3 Å from the guest). An atom of Ni (2.5 Å from the guest) stands on a site of Al."}, "B": {"energy, eV": 0.73, "form": "The guest is on a site of Al, 0.14 Å from its centre. Empty site: Al (2.7 Å from the guest)."}, "C": {"energy, eV": 0.75, "form": "The guest is on a site of Al, 0.03 Å from its centre. Empty site: Al (4.0 Å from the guest)."}}, "hops": [{"from": "A", "to": "B", "in which": "an atom of Ni moves 2.44 Å", "top, eV": 1.33}, {"from": "B", "to": "C", "in which": "an atom of Al moves 2.82 Å", "top, eV": 2.13}, {"from": "C", "to": "B", "in which": "an atom of Al moves 2.82 Å", "top, eV": 2.13}, {"from": "B", "to": "B", "in which": "the guest moves 2.58 Å", "top, eV": 1.68}, {"from": "B", "to": "A", "in which": "an atom of Ni moves 2.44 Å", "top, eV": 1.33}]}, "notes_on_the_results": {"doubts": ["A host atom's hop limits the path, and atoms can take wrong sites well under its top. Cycles with two host atoms on wrong sites weren't tried, so the barrier is an upper bound."]}, "run_times": ["r²SCAN relaxation of the perfect supercell, in our DFT code (108 atoms): 32 s on 16 vCPUs (AMD EPYC).", "r²SCAN single points at the full cutoff, on the fine mesh with a search for lower electronic states, and on the coarse mesh, in our DFT code, 2 runs (107 to 108 atoms): 1,017 to 1,209 s each on 16 vCPUs (AMD EPYC).", "single points in PBEsol, RPBE, optB86b-vdW, in our DFT code, 2 runs (107 to 108 atoms): 93 to 97 s each on 8 vCPUs (AMD EPYC).", "relaxations of a reference crystal or molecule in each functional, in our DFT code, 8 runs (1 to 2 atoms): 6 to 23 s each on 8 vCPUs (AMD EPYC, Intel Xeon).", "a search for forms and paths with the learned potential PET-OMat-S 1.0, which only proposes structures (107 atoms): 516 s on 8 vCPUs (AMD EPYC).", "a stretch of the search for the lowest path, which is many r²SCAN relaxations and elastic bands, in our DFT code (107 atoms): 131 s on one H100.", "r²SCAN single points at the full cutoff, on the fine mesh with a search for lower electronic states, and on the coarse mesh, in our DFT code, 5 runs (107 to 108 atoms): 46 to 64 s each on one H100.", "single points in PBEsol, RPBE, optB86b-vdW, in our DFT code, 2 runs (107 to 108 atoms): 19 to 37 s each on one H100.", "a search for single sites' forms with the learned potential PET-OMat-S 1.0, which only proposes structures, 2 runs (107 to 108 atoms): 97 to 195 s each on 4 vCPUs (AMD EPYC).", "r²SCAN relaxations of one site, in our DFT code, 2 runs (107 to 108 atoms): 54 to 76 s each on 8 vCPUs (AMD EPYC)."]}